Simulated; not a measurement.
{"formula": "VRuP", "space_group": "P-62m", "property": "plasma frequency and Fermi velocity", "method": {"name": "r²SCAN", "program": "The DFT code and BoltzTraP2 26.3.1", "known_error": "In our tests on 28 metals, its plasma frequencies missed the measured ones by 13% in the median and were mostly too high, most of all in the magnets Fe and FeSn, at 1.7 and 2.6 times the measured."}, "notes": ["BoltzTraP2 interpolated the bands from 402 irreducible k-points. The sums over the Fermi surface are at 300 K, without spin–orbit coupling, averaged over magnetic domains. The plasma frequency is Drude's, unscreened. All electrons are taken to have one mean free path λ, which isn't calculated. Correlations that make electrons heavier are left out.", "These are the figures of the magnetic order that is given, and can change much with that order.", "The remaining notes are on the crystal's structure and ground state.", "A non-collinear magnetic order, of which none was calculated, may be lower.", "r²SCAN can give a metal moments that are too large, or that the real one lacks, and can choose the wrong order.", "r²SCAN's large moments on V made several metals' volumes over 5% too large in our tests."], "caution": "The crystal's structure or ground state is in some doubt; see the notes after the results.", "values": {"plasma_frequency_eV": 2.13, "rms_fermi_velocity_1e5_m_per_s": 1.91, "resistivity_times_mean_free_path_1e-16_ohm_m2": 24.8, "lowest_plasma_frequency_eV": 1.56, "highest_plasma_frequency_eV": 2.95, "resistivity_times_mean_free_path_along_best_axis_1e-16_ohm_m2": 16.0, "resistivity_times_mean_free_path_along_worst_axis_1e-16_ohm_m2": 34.3}, "structure": {"cell": {"a": 6.118, "c": 3.672}, "sites": [["V", "3f", 0.4102, 0, 0], ["Ru", "3g", 0.7455, 0, 0.5], ["P", "1a", 0, 0, 0], ["P", "2d", "1/3", "2/3", 0.5]], "relaxed_in": "r²SCAN", "starting_structure": "a calculated one from the Open Quantum Materials Database"}, "ground_state": {"method": "r²SCAN", "program": "dft", "energy_above_hull_meV_per_atom": 27, "magnetic_order": "antiferromagnetic"}, "notes_on_the_results": {"notes": ["The plasma frequency is 1.56 eV in the ab plane and 2.95 along c, with a root mean square of 2.13. On their own k-mesh, these sums have 0.63 states per eV and atom at the Fermi level.", "The resistivity times λ is 34.3 × 10⁻¹⁶ Ω m² in the ab plane and 16.0 along c, with a harmonic mean of 24.8.", "The remaining notes are on the crystal's structure and ground state.", "The crystal lies 27 meV per atom above another structure of this formula, one built by analogy with a form of TaRuP, in space group Pnma.", "In its magnetic order, a distortion strains the crystal by up to 0.4% and shifts atoms by up to 0.02 Å, which is averaged out in the structure that is given."]}, "run_times": {"this_property": ["r²SCAN single point with band energies, 5 runs (18 atoms, 360 k-points, spin-polarised): from 37 s (bands at 70 k-points) to 2.1 min (bands at 320 k-points) on 16 vCPUs, summing to 7.3 min.", "BoltzTraP2, band interpolation and Boltzmann transport, 3 runs (18 atoms, 16 bands): from 4 s (70 irreducible k-points) to 6 s (402 irreducible k-points) on 4 vCPUs (AMD EPYC), summing to 14 s.", "Together these used 2.0 vCPU-hours."]}}